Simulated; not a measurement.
{"material": "amorphous SiO₂/largely crystalline HfO₂ with an oxide layer of 75% Pm and 25% W", "family": "dipole layers between amorphous silica and largely crystalline hafnia", "design": {"dopant": "W", "codopant": "Pm", "share": 75}, "added_cations_1e14_per_cm2": {"Pm": 5.44, "W": 1.81}, "method": "Learned potentials made this structure. NEP89 quenched the two films, and PET-MAD relaxed them, and then, with every mass set to 25 u, melted the middle of the stack at 5000 K, held it at 3200 K for 4.5 ps, cooled it to 1400 K in 9 ps and then to 100 K, and relaxed it. r²SCAN in our DFT code at 500 eV (PAW, Γ point, dipole correction) then relaxed it for up to 12 steps, towards 0.12 eV/Å. Atoms tagged 0 stayed where the potentials put them, and those tagged 2 moved as one body. The undoped stacks' and crystalline oxides' values were calculated beforehand in our DFT code, with the same PAW files. A threshold shift is the vacuum step of a blank, which is the same stack with a layer of HfO₂, less this stack's. The learned potential is poor for open 4f shells, so it melted La in place of Pm, and only the DFT relaxation tells the two apart. There Pm is trivalent, with its 4f electrons held in the core, so their levels are left out of the gap.", "check_against_measurements": "This method missed its check: for six elements, differences between mean shifts were 0.32 V off, where 0.25 was allowed and predicting no change gives 0.44. That supports a large change's direction, and not its size. The other quantities are unchecked. No measured shift was compared for Pm. No measured shift was compared for W.", "limits": "There is no silicon channel, gate metal or fixed charge, and the layer was put at the interface by hand. The potentials have no explicit long-range electrostatics. PET-MAD's energies favour large dipoles more than r²SCAN's do, so it probably exaggerates differences between layers. The slab's free faces can set its gap. The melt's height is fixed by an assumed volume for each oxide, which the added thickness mostly repeats.", "note": "This is one small glass. Its step scatters from glass to glass by 0.6 to 1.2 V, depending on the layer, so only the mean of many is a prediction. A state's shares are as our DFT code divides it among the atoms, and another division would give other shares.", "caution": "Some of these results are doubtful; see the notes after them.", "zero_of_the_shifts": "The blank only adds HfO₂ to HfO₂, which should shift nothing, yet its vacuum step lies 0.26 ± 0.05 V from that of the stack with no layer, for an unknown cause. So the zero of these shifts is unsure by about that much, and those from the blank were mostly more negative than the measured ones.", "threshold_shift_of_all_cells_V": {"mean": -0.418, "standard_error": 0.075, "cells": 128, "mean_from_the_stack_with_no_layer": -0.153}, "r2SCAN": {"vacuum_step_hafnia_less_silica_eV": -1.651, "slab_gap_eV": 3.124, "highest_filled_state_shares": {"O": 0.95, "Si": 0.03, "Hf": 0.0, "Pm": 0.02, "W": 0.0}, "lowest_empty_state_shares": {"O": 0.38, "Si": 0.03, "Hf": 0.0, "Pm": 0.01, "W": 0.57}, "threshold_shift_V": 0.255, "largest_force_left_eV_per_angstrom": 0.12, "dopants": {"Pm": {"effective_coordination_number": 5.5, "oxygen_bond_angstrom": 2.376, "share_of_its_oxygens_on_Si": 0.53, "share_of_its_oxygens_on_Hf": 0.47}, "W": {"effective_coordination_number": 4.0, "oxygen_bond_angstrom": 1.797, "share_of_its_oxygens_on_Si": 0.44, "share_of_its_oxygens_on_Hf": 0.11}}, "Si_O_Si_bridges": 39, "oxygens_on_one_Si": 18, "O_O_bonds": 0}, "structure_from_the_learned_potentials": {"cell_angstrom": [10.5, 10.5, 30.0], "elements": "O O Si O Si O O O O O Si Si O O O O O O O Si O O Si O O O O O Si O O O O Si O Si O Si O O Si O O O Si O O O Si O Si Si Si Si Si O O O O O O O O O Si Si Si Si O Si O Si O O O Hf O O O O O O O Hf Hf O O O O O Hf Hf O O O O O O Hf Hf O O Hf O Hf O O Hf Hf O Hf Hf O O Hf O Hf O O Hf O O O O O O Hf O Hf O O Hf O O O Hf O Hf Hf O O Hf Hf O O Pm Pm O W W O O Pm Pm O O Pm O O O Pm O O O O O O", "tags": "11101100100001111100010011001010101110101001101101000000001100000111111121221212111222211121221111211111122112211222122221212222112211121122211211111111111111111111111", "positions_angstrom": [[2.869, 6.904, 11.516], [10.204, 4.322, 9.459], [2.211, 0.57, 9.588], [2.556, 7.418, 8.803], [7.985, 2.873, 13.495], [6.979, 3.712, 12.514], [2.048, 0.667, 7.976], [3.734, 3.728, 6.043], [1.632, 9.566, 9.919], [0.396, 8.59, 7.759], [4.088, 7.032, 8.453], [5.14, 9.681, 6.924], [4.251, 5.845, 7.366], [1.449, 1.578, 10.547], [4.748, 2.794, 11.327], [9.834, 9.622, 12.013], [0.533, 7.189, 10.197], [1.264, 10.319, 14.083], [7.866, 5.01, 7.654], [4.957, 4.532, 6.727], [5.914, 10.472, 8.125], [8.322, 10.454, 9.288], [1.022, 4.642, 8.616], [4.654, 8.32, 7.663], [6.491, 1.34, 10.346], [6.457, 9.007, 10.386], [7.579, 8.41, 7.954], [7.849, 2.363, 8.393], [2.222, 10.194, 17.674], [9.134, 9.117, 5.882], [8.039, 1.268, 13.413], [1.551, 3.405, 7.705], [6.852, 4.26, 10.067], [1.189, 8.236, 9.107], [7.572, 3.08, 15.042], [1.593, 6.082, 10.89], [7.197, 9.213, 13.031], [7.139, 3.821, 8.473], [2.962, 3.364, 13.95], [9.204, 5.132, 5.511], [0.282, 6.63, 15.225], [6.347, 9.361, 5.848], [3.873, 10.435, 6.251], [2.164, 5.104, 9.694], [0.163, 0.038, 15.248], [7.524, 7.031, 5.767], [5.012, 7.978, 12.284], [5.088, 0.089, 12.081], [2.306, 0.413, 6.393], [3.825, 0.713, 9.908], [7.704, 5.474, 6.105], [7.001, 9.549, 8.949], [0.225, 5.644, 5.898], [2.143, 3.384, 6.163], [7.676, 8.526, 6.329], [5.615, 3.677, 7.944], [6.231, 4.824, 5.699], [2.024, 1.841, 5.659], [4.898, 6.797, 9.817], [8.989, 2.121, 10.826], [0.423, 7.21, 5.442], [0.58, 5.734, 7.492], [1.295, 9.807, 5.727], [1.266, 4.502, 5.334], [0.193, 8.676, 6.167], [4.467, 6.716, 11.374], [6.001, 9.246, 11.924], [8.016, 1.474, 9.76], [8.51, 7.202, 12.082], [5.859, 3.971, 11.384], [5.096, 5.316, 11.842], [4.984, 1.239, 10.888], [9.141, 6.886, 22.832], [7.392, 0.114, 20.878], [7.392, 9.639, 24.605], [5.644, 8.35, 24.226], [4.385, 8.291, 16.112], [2.146, 4.366, 22.642], [2.067, 5.706, 18.825], [3.896, 1.956, 24.664], [7.452, 10.203, 17.229], [1.978, 0.613, 19.052], [3.921, 5.492, 21.027], [9.148, 3.107, 24.23], [0.393, 0.522, 23.131], [5.65, 4.358, 22.645], [0.397, 1.956, 24.659], [0.418, 2.784, 17.835], [5.855, 0.295, 15.354], [3.85, 8.36, 20.55], [9.142, 8.351, 24.224], [9.153, 9.319, 20.526], [3.889, 9.64, 24.6], [7.393, 7.198, 24.652], [2.327, 8.742, 18.378], [5.906, 8.065, 18.598], [3.885, 0.442, 20.946], [5.59, 0.073, 18.928], [7.393, 5.767, 23.125], [0.119, 1.706, 19.416], [8.813, 8.065, 18.923], [9.329, 0.171, 19.027], [5.516, 9.738, 16.961], [3.502, 4.787, 16.372], [2.097, 4.641, 20.489], [3.891, 7.2, 24.651], [3.893, 4.396, 24.597], [2.128, 9.42, 20.557], [7.748, 0.963, 15.532], [0.389, 9.641, 24.596], [3.892, 5.769, 23.125], [5.461, 4.274, 20.442], [7.356, 5.246, 20.931], [7.398, 1.954, 24.666], [3.894, 0.522, 23.137], [0.395, 4.397, 24.593], [4.094, 1.466, 19.289], [5.647, 9.609, 22.647], [2.144, 6.889, 22.827], [5.648, 3.104, 24.232], [2.146, 1.636, 22.843], [7.275, 7.993, 20.898], [5.643, 6.882, 22.835], [0.405, 0.292, 21.066], [2.141, 9.612, 22.642], [9.146, 4.361, 22.642], [2.146, 3.108, 24.228], [5.647, 1.633, 22.85], [7.492, 1.125, 18.889], [8.735, 2.561, 19.848], [9.144, 1.637, 22.846], [7.395, 0.519, 23.138], [0.624, 3.208, 20.622], [0.335, 5.664, 20.996], [5.777, 5.403, 18.852], [2.142, 8.352, 24.221], [0.494, 8.333, 20.414], [5.668, 9.188, 20.529], [0.393, 5.771, 23.12], [7.398, 4.395, 24.6], [9.138, 9.612, 22.645], [9.296, 4.344, 20.54], [7.367, 6.726, 19.32], [0.394, 7.201, 24.647], [0.848, 5.071, 14.933], [9.449, 3.76, 16.499], [9.18, 4.912, 11.292], [8.949, 5.373, 18.839], [8.994, 8.572, 13.08], [2.716, 4.844, 14.788], [7.894, 2.168, 17.264], [5.897, 2.464, 19.608], [3.034, 8.541, 14.305], [0.276, 7.101, 18.343], [1.576, 7.399, 15.836], [9.454, 3.512, 13.204], [0.147, 1.537, 12.332], [9.647, 6.336, 16.304], [9.969, 1.483, 15.402], [3.456, 6.233, 13.966], [3.962, 6.701, 17.953], [10.325, 7.451, 13.902], [3.667, 0.376, 17.314], [9.26, 9.662, 14.876], [0.992, 10.189, 16.65], [0.82, 5.298, 12.019], [3.509, 3.278, 19.82]]}, "structure_after_r2SCAN": {"cell_angstrom": [10.5, 10.5, 30.0], "elements": "O O Si O Si O O O O O Si Si O O O O O O O Si O O Si O O O O O Si O O O O Si O Si O Si O O Si O O O Si O O O Si O Si Si Si Si Si O O O O O O O O O Si Si Si Si O Si O Si O O O Hf O O O O O O O Hf Hf O O O O O Hf Hf O O O O O O Hf Hf O O Hf O Hf O O Hf Hf O Hf Hf O O Hf O Hf O O Hf O O O O O O Hf O Hf O O Hf O O O Hf O Hf Hf O O Hf Hf O O Pm Pm O W W O O Pm Pm O O Pm O O O Pm O O O O O O", "tags": "11101100100001111100010011001010101110101001101101000000001100000111111121221212111222211121221111211111122112211222122221212222112211121122211211111111111111111111111", "positions_angstrom": [[2.836, 6.815, 11.575], [10.196, 4.303, 9.433], [2.173, 0.571, 9.606], [2.556, 7.418, 8.803], [7.947, 2.564, 13.379], [7.042, 3.59, 12.474], [2.048, 0.667, 7.976], [3.734, 3.728, 6.043], [1.63, 9.553, 9.927], [0.396, 8.59, 7.759], [4.088, 7.032, 8.453], [5.14, 9.681, 6.924], [4.251, 5.845, 7.366], [1.351, 1.488, 10.617], [4.767, 2.77, 11.342], [9.746, 9.211, 11.964], [0.532, 7.201, 10.195], [1.2, 9.81, 13.95], [7.866, 5.01, 7.654], [4.957, 4.532, 6.727], [5.914, 10.472, 8.125], [8.328, 10.444, 9.289], [1.022, 4.642, 8.616], [4.654, 8.32, 7.663], [6.467, 1.328, 10.301], [6.468, 8.968, 10.38], [7.579, 8.41, 7.954], [7.849, 2.363, 8.393], [2.011, 9.826, 17.532], [9.134, 9.117, 5.882], [7.956, 0.964, 13.186], [1.551, 3.405, 7.705], [6.897, 4.234, 10.073], [1.189, 8.236, 9.107], [7.51, 2.694, 14.919], [1.524, 6.061, 10.893], [7.161, 8.905, 13.02], [7.139, 3.821, 8.473], [3.231, 2.992, 14.069], [9.204, 5.132, 5.511], [0.307, 6.15, 15.162], [6.347, 9.361, 5.848], [3.873, 10.435, 6.251], [2.144, 5.099, 9.711], [0.089, -0.37, 15.078], [7.524, 7.031, 5.767], [4.92, 7.94, 12.261], [5.149, 0.05, 12.069], [2.306, 0.413, 6.393], [3.781, 0.716, 9.952], [7.704, 5.474, 6.105], [7.001, 9.549, 8.949], [0.225, 5.644, 5.898], [2.143, 3.384, 6.163], [7.676, 8.526, 6.329], [5.615, 3.677, 7.944], [6.231, 4.824, 5.699], [2.024, 1.841, 5.659], [4.871, 6.758, 9.822], [8.97, 2.078, 10.815], [0.423, 7.21, 5.442], [0.58, 5.734, 7.492], [1.295, 9.807, 5.727], [1.266, 4.502, 5.334], [0.193, 8.676, 6.167], [4.442, 6.638, 11.371], [5.979, 9.164, 11.916], [7.989, 1.459, 9.734], [8.435, 6.764, 12.092], [5.899, 3.926, 11.378], [5.172, 5.286, 11.838], [4.98, 1.21, 10.898], [8.882, 6.58, 22.664], [7.14, -0.167, 20.695], [7.132, 9.332, 24.438], [5.385, 8.044, 24.058], [4.218, 7.999, 15.932], [1.887, 4.06, 22.474], [1.873, 5.435, 18.686], [3.636, 1.65, 24.497], [7.255, 9.872, 17.067], [1.753, 0.249, 18.899], [3.661, 5.19, 20.882], [8.889, 2.801, 24.062], [0.134, 0.216, 22.964], [5.39, 4.052, 22.478], [0.138, 1.65, 24.491], [0.326, 2.397, 17.641], [5.722, 0.056, 15.196], [3.614, 8.075, 20.41], [8.883, 8.044, 24.056], [8.901, 9.014, 20.348], [3.63, 9.334, 24.432], [7.134, 6.892, 24.485], [2.104, 8.37, 18.226], [5.637, 7.812, 18.427], [3.674, 0.149, 20.766], [5.371, -0.183, 18.731], [7.134, 5.461, 22.958], [-0.103, 1.395, 19.24], [8.561, 7.77, 18.758], [9.093, -0.134, 18.881], [5.308, 9.459, 16.777], [3.508, 4.56, 16.407], [1.865, 4.335, 20.315], [3.631, 6.894, 24.484], [3.634, 4.089, 24.43], [1.877, 9.102, 20.396], [7.632, 0.575, 15.378], [0.13, 9.335, 24.429], [3.633, 5.463, 22.958], [5.194, 3.994, 20.26], [7.09, 4.949, 20.774], [7.138, 1.648, 24.499], [3.635, 0.216, 22.97], [0.136, 4.091, 24.426], [3.859, 1.174, 19.103], [5.388, 9.302, 22.48], [1.885, 6.582, 22.66], [5.389, 2.798, 24.065], [1.887, 1.33, 22.676], [7.006, 7.71, 20.74], [5.384, 6.576, 22.668], [0.171, -0.003, 20.9], [1.882, 9.306, 22.474], [8.887, 4.055, 22.475], [1.887, 2.802, 24.06], [5.387, 1.327, 22.683], [7.286, 0.862, 18.699], [8.507, 2.259, 19.679], [8.885, 1.331, 22.678], [7.136, 0.213, 22.971], [0.371, 2.918, 20.428], [0.084, 5.368, 20.807], [5.465, 5.181, 18.725], [1.883, 8.046, 24.054], [0.241, 8.029, 20.244], [5.411, 8.932, 20.345], [0.133, 5.465, 22.952], [7.139, 4.088, 24.433], [8.878, 9.306, 22.478], [9.034, 4.037, 20.382], [7.095, 6.451, 19.17], [0.135, 6.895, 24.48], [0.915, 4.62, 14.781], [9.527, 3.256, 16.106], [9.232, 4.56, 11.339], [8.702, 5.12, 18.738], [8.908, 8.163, 13.048], [2.813, 4.491, 14.78], [7.967, 1.77, 17.071], [5.659, 2.208, 19.359], [2.892, 8.073, 14.136], [-0.01, 6.654, 18.333], [1.611, 6.927, 15.73], [9.472, 3.142, 13.215], [-0.073, 1.083, 12.271], [9.712, 5.748, 16.254], [10.007, 1.134, 15.041], [3.528, 5.851, 13.894], [3.705, 6.49, 17.791], [10.221, 7.082, 13.962], [3.427, 0.037, 17.138], [9.136, 9.319, 14.793], [0.764, 9.8, 16.534], [0.734, 5.295, 12.018], [3.274, 2.959, 19.703]]}, "notes_on_the_results": {"known_limit": "Where our DFT code holds a lanthanide's 4f shell in the core, it uses pslibrary's PAW files with an added f projector. That projector was set by agreement with VASP, so a repeat in VASP isn't wholly independent. "}, "run_times": ["melt and quench of 2 cells with the learned potential PET-MAD, 64 runs (167 atoms): 3,200 to 5,192 s each on 4 vCPUs (AMD EPYC, Intel Xeon).", "r²SCAN relaxation in our DFT code, 128 runs (167 atoms): 168 to 844 s each on 16 vCPUs (AMD EPYC, Intel Xeon).", "HSE06 single point in our DFT code, 4 runs (167 atoms): 476 to 1,114 s each on 16 vCPUs (AMD EPYC, Intel Xeon)."]}